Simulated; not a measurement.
{"formula": "LaPd4Bi4", "space_group": "I4/m", "property": "orbital make-up of the electronic states", "method": {"name": "r²SCAN+rVV10, with Löwdin's projections of the states", "program": "our DFT code", "known_error": "In our tests on 61 crystals, our DFT code and VASP agreed within 0.05 eV on a centre and 1 point on a share nine times in ten, but another choice of orbitals often changes a share by 10 to 60% of itself, and typically moves a centre by 0.1 eV, or by 0.3 for an early metal's d and 0.7 for a metal's p."}, "notes": ["Our DFT code projects the states on free atoms' orbitals, made orthogonal by Löwdin's method, and our own script averages over energy, so counts and shares are approximate.", "A shell's centre is the mean energy of the middle 80% of its filled states, over all its element's atoms, and its marks are the means around their 10% and 90% points. Its count includes its share of the bonds, so a formally empty shell has one too.", "Energies are from the Fermi level, and states are counted down to −12 eV, or −17 for La 5d, Bi 6s and Bi 6p. A shell may have gaps between its marks, so its centre is a mean and needn't be a level. Weight in a distant band can pull a mark far out, and the centre too.", "Densities of states are of both spins, and are converged to about 5%, except beside narrow peaks and in dips. Those at the Fermi level are averaged over about 0.1 eV, so beside a steep edge they take in its tail.", "The rest of the states lies in shells that aren't named, such as most elements' outer s, or in no orbital, as between the atoms. Most metals' empty p shells aren't projected on, so their neighbours' counts and shares take in part of that weight.", "The d shell of La is wide enough to take in part of the neighbours' states, so its weight in the filled states and at the Fermi level can be too high.", "The f shell of La is empty in the free atom, so its count is mixed in from other states, and its weight in the filled states and at the Fermi level depends much on the projection.", "These states are calculated without spin–orbit coupling, which would split Bi 6p."], "values": {"filled_shells": {"La 5d": {"electrons_per_atom": 2.0, "centre_eV": -2.75, "lower_mark_eV": -5.9, "upper_mark_eV": -0.5}, "La 4f": {"electrons_per_atom": 0.2, "centre_eV": -2.29, "lower_mark_eV": -4.2, "upper_mark_eV": -0.4}, "Pd 4d": {"electrons_per_atom": 9.3, "centre_eV": -3.28, "lower_mark_eV": -4.5, "upper_mark_eV": -1.9}, "Bi 6s": {"electrons_per_atom": 1.8, "centre_eV": -11.04, "lower_mark_eV": -12.2, "upper_mark_eV": -5.3}, "Bi 6p": {"electrons_per_atom": 3.2, "centre_eV": -3.01, "lower_mark_eV": -5.1, "upper_mark_eV": -0.7}}, "states_at_the_fermi_level_per_eV_per_atom": 0.49, "mean_states_per_eV_per_atom_in_ranges_from_the_fermi_level": {"−1.5 to 0 eV": 0.55, "−0.3 to 0 eV": 0.44, "0 to 0.3 eV": 0.48, "0 to 1.5 eV": 0.41}, "shares_at_the_fermi_level_percent": {"Bi 6p": 50, "Pd 4d": 22, "La 5d": 11, "Bi 6s": 3, "La 4f": 1, "the rest": 13}, "states_at_the_fermi_level_per_eV_per_atom_of_its_element": {"La 5d": 0.47, "La 4f": 0.052, "Pd 4d": 0.24, "Bi 6s": 0.033, "Bi 6p": 0.55}}, "structure": {"cell": {"a": 9.819, "c": 4.647}, "sites": [["La", "2a", 0, 0, 0], ["Pd", "8h", 0.3051, 0.4302, 0], ["Bi", "8h", 0.1523, 0.6618, 0]], "relaxed_in": "r²SCAN+rVV10", "starting_structure": "a calculated one from the Alexandria database"}, "ground_state": {"method": "r²SCAN+rVV10", "program": "our DFT code", "energy_above_hull_meV_per_atom": 95, "magnetic_order": "none"}, "notes_on_the_results": {"notes": ["Within 1.5 eV of the Fermi level the density of states, per eV and atom and averaged over about 0.1 eV, is highest (0.85) at −1.25 eV. Within 1.5 eV of the Fermi level it is lowest (0.28) at +0.95 eV."]}, "run_times": {"this_property": ["Our DFT code, r²SCAN+rVV10 single point with density of states (9 atoms, 9×9×9 k-mesh, 16×16×16 k-mesh for the density of states): 56 s on 16 vCPUs (AMD EPYC)."]}}